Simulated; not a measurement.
{"material": "Si/Si₀.₈₇₅Ge₀.₁₂₅ on Si(110)", "family": "junctions of silicon, germanium and tin", "design": {"substrate": "Si", "face": "110", "first": "Si", "second": "Si0.875Ge0.125"}, "junction": "Si/Si₀.₈₇₅Ge₀.₁₂₅ on Si(110)", "substrate": "Si", "face": "110", "method": "VASP. Each layer is strained to the substrate's lattice and relaxed in r²SCAN+rVV10. Its band edges are HSE06's, plus the shift that spin–orbit coupling gives the valence edge in r²SCAN. A superlattice of the two, relaxed in r²SCAN, lines them up. An alloy's conduction edge is the centre of its lowest unfolded valley. Its valence edge comes from the centre of its cell's three top levels, split again by the standard three-band formula, with its parents' calculated splitting under this strain and the cell's own strength of spin–orbit coupling.", "check_against_measurements": {"summary": "Against 19 measured junctions on (001), the barrier for holes missed by 0.10 eV on average, which passed narrowly. Most were measured by only one laboratory each, 17 have pure silicon as one side, and only three differ in tin, by up to 10%. The four barriers for electrons all join silicon to alloys with at most 35% germanium, so those in germanium-rich or tin alloys are unchecked, as are junctions of germanium with its tin alloys, the (110) face and the gaps.", "properties": {"barrier for holes": {"bar": "met", "least_change_taken_as_resolved": "0.2 eV"}, "barrier for electrons": {"bar": "missed, with only four measured junctions against the six needed, though those were 0.05 eV off on average", "least_change_taken_as_resolved": "0.2 eV"}}}, "limits": "The atoms are at rest and the interfaces abrupt. Each layer is taken as coherent and uniform, whether or not it could be grown so. This method's gaps are mostly too small, by up to about 0.3 eV in cubic III–V compounds, 0.5 in cubic II–VI ones and 0.9 in ZnO, so it can close a narrow gap that is really open. Against the centre of the top levels in cells of 256 atoms, in r²SCAN without spin–orbit coupling, an alloy's valence edge was mostly within 0.04 eV, but up to 0.12 too low in alloys of very unlike anions, whose highest, partly localised level lay up to 0.18 above it. The small cell also mixes the valleys, so the conduction edge can lie 0.3 eV above the cell's lowest level, and is then uncertain by about 0.1.", "definition": "A barrier is the step in energy that a carrier meets in passing from the first layer into the second, as the mean of the superlattice's two interfaces. For electrons it is the second layer's conduction edge less the first's, and for holes the first layer's valence edge less the second's.", "barriers_eV": {"HSE06": {"electrons": 0.033, "holes": -0.132}, "HSE06 with spin–orbit coupling": {"electrons": 0.033, "holes": -0.139}}, "alignment_as_calculated": "of type II, with electrons in the first layer and holes in the second, whose edges lie 0.98 eV apart, though its smaller barrier is near enough to zero for the method's error to change the type", "first_layer": {"material": "Si", "cell": "four atoms", "unstrained_a_by_Vegards_law_A": 5.432, "mean_strain_in_plane_percent": 0.0, "strain_along_growth_axis_percent": -0.0, "mean_tensile_stress_in_plane_GPa": 0.0, "mean_bond_lengths_A": {"Si–Si": 2.352}, "band_gap_eV": {"HSE06": 1.138, "HSE06 with spin–orbit coupling": 1.123}, "HSE06_valleys_above_conduction_edge_eV": {"Δ": [-0.0, -0.0, 0.0], "X": [0.15, 0.15, 0.15], "L": [1.1, 1.1, 1.1, 1.1], "Γ": [2.18]}, "r2SCAN_splitting_of_top_two_valence_bands_eV": 0.0, "structure_before_relaxing": {"cell_A": [[3.841, 0.0, 0.0], [0.0, 5.432, 0.0], [0.0, 0.0, 3.841]], "symbols": ["Si", "Si", "Si", "Si"], "positions_A": [[0.0, 0.0, 0.96], [0.0, 1.358, 2.881], [1.92, 2.716, 2.881], [1.92, 4.074, 0.96]]}, "structure_after_relaxing": {"cell_A": [[3.841, 0.0, 0.0], [0.0, 5.432, 0.0], [0.0, 0.0, 3.841]], "symbols": ["Si", "Si", "Si", "Si"], "positions_A": [[0.0, 0.0, 0.96], [0.0, 1.358, 2.881], [1.92, 2.716, 2.881], [1.92, 4.074, 0.96]]}}, "second_layer": {"material": "Si0.875Ge0.125", "cell": "one special quasirandom structure of 32 atoms", "unstrained_a_by_Vegards_law_A": 5.459, "mean_strain_in_plane_percent": -0.49, "strain_along_growth_axis_percent": 0.13, "mean_tensile_stress_in_plane_GPa": -0.9, "mean_bond_lengths_A": {"Ge–Ge": 2.418, "Si–Ge": 2.382, "Si–Si": 2.349}, "band_gap_eV": {"HSE06": 1.039, "HSE06 with spin–orbit coupling": 1.016}, "HSE06_valleys_above_conduction_edge_eV": {"Δ": [0.03, 0.04, 0.0], "X": [0.12, 0.16, 0.07], "L": [1.03, 1.03, 0.96, 0.95], "Γ": [2.12]}, "splitting_of_top_two_valence_bands_from_its_parents_under_this_strain_eV": 0.034, "small_cells_own_highest_level_above_the_valence_edge_eV": -0.003, "structure_before_relaxing": {"cell_A": [[7.682, 0.0, 0.0], [0.0, 10.864, 0.0], [0.0, 0.0, 7.743]], "symbols": ["Si", "Si", "Si", "Si", "Si", "Si", "Si", "Ge", "Si", "Si", "Si", "Si", "Si", "Ge", "Si", "Ge", "Si", "Si", "Si", "Si", "Si", "Si", "Si", "Si", "Si", "Si", "Si", "Si", "Si", "Si", "Ge", "Si"], "positions_A": [[0.0, 0.0, 0.968], [0.0, 1.358, 2.904], [1.92, 2.716, 2.904], [1.92, 4.074, 0.968], [0.0, 0.0, 4.84], [0.0, 1.358, 6.775], [1.92, 2.716, 6.775], [1.92, 4.074, 4.84], [0.0, 5.432, 0.968], [0.0, 6.79, 2.904], [1.92, 8.148, 2.904], [1.92, 9.506, 0.968], [0.0, 5.432, 4.84], [0.0, 6.79, 6.775], [1.92, 8.148, 6.775], [1.92, 9.506, 4.84], [3.841, 0.0, 0.968], [3.841, 1.358, 2.904], [5.762, 2.716, 2.904], [5.762, 4.074, 0.968], [3.841, 0.0, 4.84], [3.841, 1.358, 6.775], [5.762, 2.716, 6.775], [5.762, 4.074, 4.84], [3.841, 5.432, 0.968], [3.841, 6.79, 2.904], [5.762, 8.148, 2.904], [5.762, 9.506, 0.968], [3.841, 5.432, 4.84], [3.841, 6.79, 6.775], [5.762, 8.148, 6.775], [5.762, 9.506, 4.84]]}, "structure_after_relaxing": {"cell_A": [[7.682, 0.0, 0.0], [0.0, 10.864, 0.0], [0.0, 0.0, 7.73]], "symbols": ["Si", "Si", "Si", "Si", "Si", "Si", "Si", "Ge", "Si", "Si", "Si", "Si", "Si", "Ge", "Si", "Ge", "Si", "Si", "Si", "Si", "Si", "Si", "Si", "Si", "Si", "Si", "Si", "Si", "Si", "Si", "Ge", "Si"], "positions_A": [[0.0, 0.001, 0.97], [-0.003, 1.361, 2.892], [1.924, 2.693, 2.875], [1.924, 4.06, 0.973], [-0.019, 0.027, 4.828], [-0.007, 1.356, 6.771], [1.92, 2.698, 6.787], [1.923, 4.06, 4.824], [-0.001, 5.403, 0.994], [-0.006, 6.788, 2.892], [1.921, 8.13, 2.875], [1.925, 9.507, 0.97], [-0.02, 5.429, 4.804], [0.017, 6.766, 6.771], [1.944, 8.149, 6.787], [1.924, 9.507, 4.828], [3.842, 0.007, 0.973], [3.845, 1.361, 2.892], [5.758, 2.719, 2.895], [5.757, 4.066, 0.97], [3.861, 0.032, 4.824], [3.848, 1.357, 6.771], [5.762, 2.724, 6.768], [5.757, 4.069, 4.828], [3.841, 5.424, 0.97], [3.847, 6.788, 2.892], [5.761, 8.156, 2.895], [5.759, 9.528, 0.994], [3.86, 5.449, 4.828], [3.825, 6.769, 6.771], [5.736, 8.178, 6.767], [5.759, 9.531, 4.804]]}}, "superlattice_before_relaxing": {"cell_A": [[7.682, 0.0, 0.0], [0.0, 10.864, 0.0], [0.0, 0.0, 30.824]], "symbols": ["Si", "Si", "Si", "Si", "Si", "Si", "Si", "Si", "Si", "Si", "Si", "Si", "Si", "Si", "Si", "Si", "Si", "Si", "Si", "Si", "Si", "Si", "Si", "Si", "Si", "Si", "Si", "Si", "Si", "Si", "Si", "Si", "Si", "Si", "Si", "Si", "Si", "Si", "Si", "Si", "Si", "Si", "Si", "Si", "Si", "Si", "Si", "Si", "Si", "Si", "Si", "Si", "Si", "Si", "Si", "Si", "Si", "Si", "Si", "Si", "Si", "Si", "Si", "Si", "Si", "Si", "Si", "Si", "Si", "Si", "Si", "Ge", "Si", "Si", "Si", "Si", "Si", "Ge", "Si", "Ge", "Si", "Si", "Si", "Si", "Si", "Si", "Si", "Si", "Si", "Si", "Si", "Si", "Si", "Si", "Ge", "Si", "Si", "Si", "Si", "Si", "Si", "Si", "Si", "Ge", "Si", "Si", "Si", "Si", "Si", "Ge", "Si", "Ge", "Si", "Si", "Si", "Si", "Si", "Si", "Si", "Si", "Si", "Si", "Si", "Si", "Si", "Si", "Ge", "Si"], "positions_A": [[0.0, 0.0, 0.96], [0.0, 1.358, 2.881], [1.92, 2.716, 2.881], [1.92, 4.074, 0.96], [0.0, 0.0, 4.801], [0.0, 1.358, 6.722], [1.92, 2.716, 6.722], [1.92, 4.074, 4.801], [0.0, 0.0, 8.642], [0.0, 1.358, 10.563], [1.92, 2.716, 10.563], [1.92, 4.074, 8.642], [0.0, 0.0, 12.483], [0.0, 1.358, 14.404], [1.92, 2.716, 14.404], [1.92, 4.074, 12.483], [0.0, 5.432, 0.96], [0.0, 6.79, 2.881], [1.92, 8.148, 2.881], [1.92, 9.506, 0.96], [0.0, 5.432, 4.801], [0.0, 6.79, 6.722], [1.92, 8.148, 6.722], [1.92, 9.506, 4.801], [0.0, 5.432, 8.642], [0.0, 6.79, 10.563], [1.92, 8.148, 10.563], [1.92, 9.506, 8.642], [0.0, 5.432, 12.483], [0.0, 6.79, 14.404], [1.92, 8.148, 14.404], [1.92, 9.506, 12.483], [3.841, 0.0, 0.96], [3.841, 1.358, 2.881], [5.762, 2.716, 2.881], [5.762, 4.074, 0.96], [3.841, 0.0, 4.801], [3.841, 1.358, 6.722], [5.762, 2.716, 6.722], [5.762, 4.074, 4.801], [3.841, 0.0, 8.642], [3.841, 1.358, 10.563], [5.762, 2.716, 10.563], [5.762, 4.074, 8.642], [3.841, 0.0, 12.483], [3.841, 1.358, 14.404], [5.762, 2.716, 14.404], [5.762, 4.074, 12.483], [3.841, 5.432, 0.96], [3.841, 6.79, 2.881], [5.762, 8.148, 2.881], [5.762, 9.506, 0.96], [3.841, 5.432, 4.801], [3.841, 6.79, 6.722], [5.762, 8.148, 6.722], [5.762, 9.506, 4.801], [3.841, 5.432, 8.642], [3.841, 6.79, 10.563], [5.762, 8.148, 10.563], [5.762, 9.506, 8.642], [3.841, 5.432, 12.483], [3.841, 6.79, 14.404], [5.762, 8.148, 14.404], [5.762, 9.506, 12.483], [0.0, 0.001, 16.334], [7.679, 1.361, 18.256], [1.924, 2.693, 18.239], [1.924, 4.06, 16.337], [7.663, 0.027, 20.192], [7.675, 1.356, 22.135], [1.92, 2.698, 22.151], [1.923, 4.06, 20.188], [7.681, 5.403, 16.358], [7.676, 6.788, 18.256], [1.921, 8.13, 18.239], [1.925, 9.507, 16.334], [7.662, 5.429, 20.168], [0.017, 6.766, 22.135], [1.944, 8.149, 22.151], [1.924, 9.507, 20.192], [3.842, 0.007, 16.337], [3.845, 1.361, 18.256], [5.758, 2.719, 18.259], [5.757, 4.066, 16.334], [3.861, 0.032, 20.188], [3.848, 1.357, 22.135], [5.762, 2.724, 22.132], [5.757, 4.069, 20.192], [3.841, 5.424, 16.334], [3.847, 6.788, 18.256], [5.761, 8.156, 18.259], [5.759, 9.528, 16.358], [3.86, 5.449, 20.192], [3.825, 6.769, 22.135], [5.736, 8.178, 22.131], [5.759, 9.531, 20.168], [0.0, 0.001, 24.064], [7.679, 1.361, 25.986], [1.924, 2.693, 25.969], [1.924, 4.06, 24.067], [7.663, 0.027, 27.922], [7.675, 1.356, 29.865], [1.92, 2.698, 29.881], [1.923, 4.06, 27.918], [7.681, 5.403, 24.088], [7.676, 6.788, 25.986], [1.921, 8.13, 25.97], [1.925, 9.507, 24.065], [7.662, 5.429, 27.898], [0.017, 6.766, 29.865], [1.944, 8.149, 29.882], [1.924, 9.507, 27.922], [3.842, 0.007, 24.067], [3.845, 1.361, 25.986], [5.758, 2.719, 25.989], [5.757, 4.066, 24.064], [3.861, 0.032, 27.919], [3.848, 1.357, 29.865], [5.762, 2.724, 29.862], [5.757, 4.069, 27.922], [3.841, 5.424, 24.065], [3.847, 6.788, 25.986], [5.761, 8.156, 25.989], [5.759, 9.528, 24.088], [3.86, 5.449, 27.922], [3.825, 6.769, 29.865], [5.736, 8.178, 29.861], [5.759, 9.531, 27.898]]}, "superlattice_after_relaxing": {"cell_A": [[7.682, 0.0, 0.0], [0.0, 10.864, 0.0], [0.0, 0.0, 30.824]], "symbols": ["Si", "Si", "Si", "Si", "Si", "Si", "Si", "Si", "Si", "Si", "Si", "Si", "Si", "Si", "Si", "Si", "Si", "Si", "Si", "Si", "Si", "Si", "Si", "Si", "Si", "Si", "Si", "Si", "Si", "Si", "Si", "Si", "Si", "Si", "Si", "Si", "Si", "Si", "Si", "Si", "Si", "Si", "Si", "Si", "Si", "Si", "Si", "Si", "Si", "Si", "Si", "Si", "Si", "Si", "Si", "Si", "Si", "Si", "Si", "Si", "Si", "Si", "Si", "Si", "Si", "Si", "Si", "Si", "Si", "Si", "Si", "Ge", "Si", "Si", "Si", "Si", "Si", "Ge", "Si", "Ge", "Si", "Si", "Si", "Si", "Si", "Si", "Si", "Si", "Si", "Si", "Si", "Si", "Si", "Si", "Ge", "Si", "Si", "Si", "Si", "Si", "Si", "Si", "Si", "Ge", "Si", "Si", "Si", "Si", "Si", "Ge", "Si", "Ge", "Si", "Si", "Si", "Si", "Si", "Si", "Si", "Si", "Si", "Si", "Si", "Si", "Si", "Si", "Ge", "Si"], "positions_A": [[0.002, 0.005, 0.962], [0.003, 1.358, 2.887], [1.922, 2.714, 2.9], [1.924, 4.056, 0.975], [-0.0, -0.004, 4.806], [0.0, 1.356, 6.726], [1.921, 2.715, 6.729], [1.92, 4.077, 4.813], [0.0, -0.001, 8.648], [0.0, 1.357, 10.569], [1.921, 2.714, 10.567], [1.921, 4.072, 8.648], [0.0, -0.001, 12.49], [0.002, 1.356, 14.412], [1.921, 2.717, 14.406], [1.921, 4.072, 12.485], [0.001, 5.402, 0.994], [0.002, 6.788, 2.89], [1.921, 8.148, 2.886], [1.925, 9.51, 0.967], [-0.0, 5.434, 4.813], [-0.0, 6.789, 6.733], [1.921, 8.146, 6.729], [1.92, 9.502, 4.809], [0.0, 5.43, 8.65], [0.0, 6.788, 10.569], [1.921, 8.146, 10.568], [1.921, 9.505, 8.648], [0.001, 5.429, 12.488], [0.001, 6.789, 14.406], [1.92, 8.148, 14.406], [1.921, 9.505, 12.486], [3.84, 0.014, 0.97], [3.838, 1.358, 2.896], [5.76, 2.71, 2.888], [5.757, 4.065, 0.967], [3.842, -0.006, 4.809], [3.841, 1.356, 6.727], [5.762, 2.715, 6.726], [5.762, 4.074, 4.805], [3.841, -0.001, 8.649], [3.842, 1.357, 10.569], [5.762, 2.715, 10.569], [5.762, 4.072, 8.648], [3.841, -0.001, 12.489], [3.84, 1.356, 14.411], [5.762, 2.712, 14.411], [5.762, 4.071, 12.49], [3.838, 5.424, 0.962], [3.84, 6.788, 2.881], [5.761, 8.144, 2.892], [5.758, 9.533, 0.998], [3.842, 5.433, 4.805], [3.842, 6.789, 6.728], [5.762, 8.146, 6.733], [5.762, 9.501, 4.812], [3.841, 5.43, 8.648], [3.842, 6.788, 10.569], [5.762, 8.147, 10.569], [5.762, 9.505, 8.65], [3.841, 5.43, 12.49], [3.84, 6.789, 14.411], [5.762, 8.144, 14.404], [5.762, 9.505, 12.488], [-0.002, -0.004, 16.332], [7.675, 1.361, 18.249], [1.922, 2.695, 18.219], [1.92, 4.077, 16.323], [7.663, 0.032, 20.187], [7.674, 1.357, 22.131], [1.92, 2.699, 22.145], [1.924, 4.057, 20.176], [7.679, 5.433, 16.325], [7.674, 6.79, 18.246], [1.921, 8.13, 18.234], [1.92, 9.503, 16.328], [7.661, 5.427, 20.156], [0.018, 6.767, 22.124], [1.944, 8.152, 22.144], [1.925, 9.512, 20.183], [3.844, -0.007, 16.328], [3.848, 1.361, 18.241], [5.759, 2.725, 18.251], [5.762, 4.075, 16.327], [3.86, 0.04, 20.18], [3.848, 1.359, 22.129], [5.762, 2.726, 22.127], [5.756, 4.068, 20.187], [3.844, 5.432, 16.333], [3.849, 6.79, 18.256], [5.761, 8.16, 18.248], [5.762, 9.502, 16.32], [3.86, 5.449, 20.188], [3.823, 6.769, 22.129], [5.735, 8.181, 22.12], [5.758, 9.537, 20.155], [-0.0, 0.003, 24.058], [7.678, 1.362, 25.98], [1.924, 2.695, 25.964], [1.923, 4.062, 24.061], [7.662, 0.028, 27.915], [7.673, 1.357, 29.857], [1.92, 2.697, 29.88], [1.923, 4.062, 27.916], [7.68, 5.406, 24.081], [7.676, 6.789, 25.98], [1.921, 8.132, 25.965], [1.924, 9.508, 24.059], [7.661, 5.432, 27.893], [0.016, 6.767, 29.863], [1.945, 8.149, 29.88], [1.924, 9.508, 27.919], [3.842, 0.008, 24.061], [3.844, 1.362, 25.98], [5.758, 2.721, 25.983], [5.757, 4.068, 24.059], [3.861, 0.034, 27.913], [3.85, 1.358, 29.859], [5.762, 2.728, 29.855], [5.757, 4.071, 27.915], [3.841, 5.426, 24.059], [3.847, 6.79, 25.98], [5.761, 8.157, 25.983], [5.758, 9.529, 24.08], [3.86, 5.452, 27.915], [3.825, 6.769, 29.858], [5.735, 8.183, 29.861], [5.758, 9.531, 27.893]]}, "run_times": ["r²SCAN+rVV10 relaxation of a strained layer in VASP, 2 runs (4 to 32 atoms): 40 to 736 s each on 16 vCPUs (Intel Xeon).", "r²SCAN and HSE06 levels of a strained layer in VASP, 2 runs (4 to 32 atoms): 31 to 685 s each on 16 vCPUs (AMD EPYC, Intel Xeon).", "r²SCAN levels of a strained layer, without and with spin–orbit coupling, in VASP, 2 runs (4 to 32 atoms): 21 to 274 s each on 16 vCPUs (Intel Xeon).", "r²SCAN relaxation of the superlattice in VASP (128 atoms): 275 s on 60 vCPUs (AMD EPYC)."]}